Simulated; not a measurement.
{"property": "capture of carriers at a defect's level", "host": "bixbyite Sc₂O₃", "formula": "Sc2O3", "space_group": "Ia-3", "defect": "a vacancy of Sc", "symbol": "v_Sc", "level": "(+2/+1)", "lies_on": "site 2 of Sc's 2 kinds (6 O at a mean 2.12 Å in the crystal)", "series": ["Capture at the levels of v_Sc in bixbyite Sc₂O₃", "Capture at the (+2/+1) level of v_Sc in bixbyite Sc₂O₃, alone and with a neighbouring defect", "Capture at the (+2/+1) level of defects on a site of Sc in bixbyite Sc₂O₃", "Capture at the (+2/+1) level of a vacancy on a cation's site, in several hosts"], "method": "Every value is calculated by DFT, and not measured, in our plane-wave PAW DFT code. Each is under its method's name: the screened hybrid HSE06; DD-r²SCAN, which is r²SCAN with a share of 1/ε∞ = 0.235 of unscreened exact exchange; the middle-range hybrid HISS; or plain r²SCAN, whose gap is too narrow. The cell has 160 sites, on r²SCAN's lattice, with one mean-value k-point and smooth cutoffs centred on 510 eV (HSE06 and HISS) and 540 eV (DD-r²SCAN and r²SCAN). Each charge's start came from a search of many sites, shapes and spins in r²SCAN and HSE06, on an earlier build. HSE06 relaxed those starts. To find two states that a downhill path joins, one charge's structure is then given the other charge and relaxed. Each method relaxed both states at those spins, and followed each along the line through the minima, with closed shells kept unpolarised. Lower electronic states were searched for at both minima's structures, and not at the other points. The points take a looser SCF tolerance than the default, which moved a test's energy by under 0.2 meV. Where the carrier leaves its orbital on the defect, the difference of the two curves is extended as a straight line. Levels have Kumagai and Oba's correction (Phys. Rev. B 89, 195205), and count from that method's own band edges. The ions beyond the cell are added, as a second vibration that a point charge displaces, to the relaxation energies, Huang–Rhys factors, light, barriers and cross-sections. Cross-sections follow Alkauskas, Yan and Van de Walle (Phys. Rev. B 90, 075202), on each method's anharmonic curves. All take HSE06's electron–phonon coupling with the bands within 26 meV of the edge, uncorrected for the cell's charge, and a point charge's Sommerfeld factor at HSE06's harmonic mean mass. That analysis is by our own code. There is no spin–orbit coupling, dispersion term, vibrational entropy or narrowing of the gap by vibrations.", "lab_check": {"result": "This kind missed most of the marks that were set before it was compared with measurements. Only its levels passed. The figures are HSE06's, mostly for Si, Ge and GaN, and no gate oxide or silicon nitride was checked.", "levels": "Passed in HSE06 and DD-r²SCAN, and missed in the other two. 55 of 57 were found, and missed by 0.13 eV on average (10% of the gap), and by up to 0.67. DD-r²SCAN's missed by 0.13, HISS's by 0.18 and r²SCAN's by 0.28. Differences within a host missed by 0.14 eV, which is 90% of their mean size, though those over 0.2 eV had the right sign in 93% of pairs. The only three in oxides (Ga₂O₃ and ZnO) were all about 0.4 eV too shallow (34 to 71% of their depth). HSE06's gaps of GaN and AlN are 8% too narrow, and the other hybrids' 5 to 16% too wide. Oxides' gaps may be further off.", "relaxation_energies": "Missed. 20 were too large by 0.17 eV on average (53% of the measured mean), as an offset and not a factor, and the other hybrids' were larger still. In GaN about 0.07 eV of that comes from how the measured ones are defined. Changes within a host were good to 28%, and those over 0.1 eV had the right sign in 96% of pairs. Ten phonon energies were 37% too low, largely as they leave out the ions beyond the cell.", "light": "Missed. All 16 energies were too low, by 0.45 eV on average (17%; DD-r²SCAN's missed by 12% and HISS's by 11%) and by up to 1.3 in ZnO, though changes over 0.2 eV within a host all had the right sign. Ten widths in GaN were within 11% on average, but their order was unreliable.", "cross_sections": "Missed badly. 30 of 44 got a value. The 16 that release under three times their relaxation energy were off by a median factor of 10, and by up to 10⁵. The other 14 were off by a median factor of about 6,000, and by up to 10¹⁰ or more, nearly all too low, as were all 7 at attractive centres.", "barriers": "Missed. The cross-sections' own had a value for only 11, which missed by 0.02 eV on average, or as much as their size. Of the 16 classical barriers on the curves, 8 were under 0.1 eV, and the rest were 0.12 to 2.3 eV. So a high barrier or a small cross-section here doesn't show that the real capture is slow."}, "known_error": "A random sample, of 69 levels of 25 defects, was repeated in HSE06 in a cell about twice as large, at one k-point. In gaps over 2 eV the levels moved by 0.3% of the gap on average, the relaxation energies by 1.5% of their mean and the barriers by 5% of theirs. In narrower gaps those were 1.3%, 7% and 27%, the last mostly in a few cases. Cross-sections typically moved under twofold, but at worst by over 10⁵ (in Ge). By the later, fuller set of those repeats, about one in nine distances between the minima, and one in seven Huang–Rhys factors, moved by 10% or more. Searching 26 crossings in all coordinates changed their barriers by about 20% of their mean, and lowered 5 by over 0.1 eV. In a small cell, VASP's HSE06 repeated 172 sums of the two relaxation energies to 0.3% of their mean in the wider gaps, and to 0.5% in the narrower. In one more it ended in another electronic state, and was 55% higher. A barrier that rests on an extended curve is rough. Searching 61 defects again, with three times the random moves, found a lower state at 7 of their 183 stable charges (4%).", "definitions": "Q is the mass-weighted distance along the straight line from the higher charge's minimum (x = 0) to the lower's (x = 1). A charge's relaxation energy is its energy at the other's structure above its own minimum. Its phonon energy is from the cell's curvature along Q about that minimum, and its Huang–Rhys factor counts the phonons in its relaxation. A barrier on the curves is the least classical energy at which the two states meet, with the carrier at its band's edge. Tunnelling or a crossing off the line can make a real activation energy far lower, and a repulsive centre's field adds to it. Marcus's is (released − λ)²/4λ, for the mean relaxation energy λ, where the two are within twofold. A capture is inverted if it releases more than the final charge's relaxation energy. Light's energies are vertical ones, between the level and that band's edge. They're given where they lie in the gap and both charges keep the carrier on the defect, and don't show that it glows. A width is at half height, for a Gaussian. It takes one vibration along the line for all those in the cell, and so is narrower than they would give wherever soft and stiff ones both take part. A cross-section is for direct capture by many phonons alone, into one final structure, and is the coefficient over √(3kT/m), with the density-of-states mass. It leaves out capture through excited or hydrogen-like states, other vibrations, Auger capture and light, so a real one can be far larger. The carrier is taken to be in its band, though many oxides trap holes by themselves. A host's atom between the sites, with an empty site beside it, has sometimes just swung aside by about 1 Å, with its bonds whole. A small v is a vacancy.", "notes_with_values_in_HSE06_unless_they_name_another_method": ["Some of these results are doubtful; see the notes after them."], "band_gap_eV": {"HSE06": 5.71, "DD-r²SCAN": 6.71, "HISS": 6.65, "r²SCAN": 4.44}, "level_above_valence_band_eV": {"HSE06": 0.69, "DD-r²SCAN": 1.28, "HISS": 1.27, "r²SCAN": 0.03}, "distance_between_the_minima_u½Å": {"HSE06": 2.04, "DD-r²SCAN": 2.08, "HISS": 2.12, "r²SCAN": 1.75}, "longest_move_of_an_atom_Å": {"HSE06": 0.17, "DD-r²SCAN": 0.18, "HISS": 0.18, "r²SCAN": 0.14}, "part_of_each_relaxation_energy_from_ions_beyond_the_cell_eV": 0.29, "states": [{"charge": 2, "net_spin_μB": 1, "structure_in_HSE06": "A 6-fold site of Sc is empty. Of the host's other atoms, these have drawn together: O–O from 2.84 to 1.30 Å. Of the host's other atoms, these have drawn apart: Sc–O from 2.16 to 3.07 Å and Sc–O from 2.16 to 3.06 Å.", "relaxation_is_a_rough_one_from_an_extended_curve_in": "r²SCAN", "relaxation_energy_eV": {"HSE06": 1.06, "DD-r²SCAN": 1.24, "HISS": 1.38, "r²SCAN": 0.7}, "phonon_energy_meV": {"HSE06": 42, "DD-r²SCAN": 44, "HISS": 45, "r²SCAN": 36}, "Huang_Rhys_factor": {"HSE06": 22.0, "DD-r²SCAN": 25.0, "HISS": 28.0, "r²SCAN": 15.0}}, {"charge": 1, "net_spin_μB": 0, "structure_in_HSE06": "A 6-fold site of Sc is empty. Of the host's other atoms, these have drawn together: O–O from 2.84 to 1.30 Å. Of the host's other atoms, these have drawn apart: Sc–O from 2.16 to 3.09 Å and Sc–O from 2.16 to 3.04 Å.", "relaxation_energy_eV": {"HSE06": 1.29, "DD-r²SCAN": 1.37, "HISS": 1.45, "r²SCAN": 0.81}, "phonon_energy_meV": {"HSE06": 48, "DD-r²SCAN": 49, "HISS": 49, "r²SCAN": 44}, "Huang_Rhys_factor": {"HSE06": 24.0, "DD-r²SCAN": 26.0, "HISS": 27.0, "r²SCAN": 15.0}}], "electron_capture": {"reaction": "v_Sc(+2) + e⁻ → v_Sc(+1)", "centre": "attractive", "energy_released_eV": {"HSE06": 5.02, "DD-r²SCAN": 5.43, "HISS": 5.38, "r²SCAN": 4.41}, "barrier_rests_on_an_extended_curve_in": "HSE06, DD-r²SCAN, HISS and r²SCAN", "barrier_on_the_curves_eV": {"HSE06": "over 2.5", "DD-r²SCAN": "over 2.5", "HISS": "over 2.5", "r²SCAN": "over 2.5"}, "Marcus's_barrier_eV": {"HSE06": "over 2.5", "DD-r²SCAN": "over 2.5", "HISS": "over 2.5", "r²SCAN": "over 2.5"}, "emitted_light_eV": {"HSE06": 3.72, "DD-r²SCAN": 4.06, "HISS": 3.93, "r²SCAN": 3.6}, "its_width_at_0_K_eV": {"HSE06": 0.61, "DD-r²SCAN": 0.63, "HISS": 0.65, "r²SCAN": 0.46}, "absorbed_light_that_frees_the_carrier_eV": {"DD-r²SCAN": 6.68}, "doubts_on_the_cross_section": "In HSE06 the capture releases over three times its relaxation energy, where one vibration gives far too little, and other routes usually take over. An attractive centre often captures much faster through its hydrogen-like states.", "direct_multiphonon_cross_section_at_300_K_cm²": {"HSE06": "under 1e-24", "DD-r²SCAN": "under 1e-24", "HISS": "under 1e-24", "r²SCAN": "under 1e-24"}, "in_HSE06": {"coupling_eV_per_u½Å": 0.0054, "coupling_taken_at": "v_Sc(+1)", "Sommerfeld_factor_at_300_K": 21.0}}, "hole_capture": {"reaction": "v_Sc(+1) + h⁺ → v_Sc(+2)", "centre": "repulsive", "energy_released_eV": {"HSE06": 0.69, "DD-r²SCAN": 1.28, "HISS": 1.27, "r²SCAN": 0.03}, "barrier_rests_on_an_extended_curve_in": "r²SCAN", "barrier_on_the_curves_eV": {"HSE06": 0.05, "DD-r²SCAN": 0.0, "HISS": 0.0}, "Marcus's_barrier_eV": {"HSE06": 0.05, "DD-r²SCAN": 0.0, "HISS": 0.0, "r²SCAN": 0.18}, "absorbed_light_that_frees_the_carrier_eV": {"HSE06": 1.99, "DD-r²SCAN": 2.65, "HISS": 2.72, "r²SCAN": 0.84}, "direct_multiphonon_cross_section_at_300_K_cm²": {"HSE06": 3.9e-18, "DD-r²SCAN": 1.7e-17, "HISS": 1.4e-17, "r²SCAN": 1.4e-20}, "its_range_among_the_hybrids_in_decades": 0.6, "in_HSE06": {"coupling_eV_per_u½Å": 0.014, "coupling_taken_at": "v_Sc(+2)", "Sommerfeld_factor_at_300_K": 0.003, "coefficient_at_300_K_cm³_per_s": 1.8e-11, "cross_section_cm²": {"150 K": 6.1e-19, "450 K": 9.7e-18}, "its_activation_energy_near_300_K_eV": 0.06}}, "agreement_between_methods": {"the_level_lies": {"in the gap's lower half": "HSE06, DD-r²SCAN, HISS and r²SCAN"}, "the_lower_barrier_on_the_curves_is": {"the hole's": "HSE06, DD-r²SCAN, HISS and r²SCAN"}, "the_electron's_capture_is": {"inverted": "HSE06, DD-r²SCAN, HISS and r²SCAN"}, "the_hole's_capture_is": {"not inverted": "HSE06, HISS and r²SCAN", "inverted": "DD-r²SCAN"}, "range_of_λ_among_the_hybrids_as_percent_of_its_mean": 18}, "atoms_in_HSE06": {"orbital_that_takes_the_carrier": "By Löwdin's projections at x = 0.5 and one k-point, which can make like atoms differ, it has 66% on O4 (mostly p), 10% on O7 (mostly p) and 6% on O5 (mostly p), and 3% on the half of the atoms that is furthest from the defect.", "bonds_and_near_distances_that_change_most_Å_from_+2_to_+1": ["Sc3–O4 2.155 → 1.978", "Sc2–O4 2.248 → 2.074", "O8–Sc2 2.078 → 2.218", "Sc1–O9 2.105 → 2.242", "O7–Sc4 2.204 → 2.101", "Sc1–O4 2.127 → 2.031", "O6–O5 4.364 → 4.436", "O6–O4 2.947 → 3.014", "O5–O1 3.359 → 3.420"], "shortest_distances_between_a_vacancy's_neighbours_Å": ["O–O 1.30 → 1.30 (2.84 in the perfect crystal)", "O–O 2.94 → 2.96 (2.73 in the perfect crystal)", "O–O 2.97 → 2.98 (2.74 in the perfect crystal)", "O–O 2.97 → 2.99 (2.74 in the perfect crystal)", "O–O 2.95 → 3.01 (2.73 in the perfect crystal)", "O–O 3.21 → 3.20 (2.73 in the perfect crystal)"], "columns": "atom | place at x = 0, in Å from the defect's middle | move to x = 1, in Å | moments at x = 0 and 1, in μB | Bader charges likewise", "nearest_atoms": ["O1 | -0.48 1.71 -0.43 | 0.02 0.02 0.02 | 0.46 0.47 | -0.44 -0.42", "O2 | 0.49 1.71 0.44 | 0.02 0.01 0.01 | 0.45 0.44 | -0.44 -0.45", "O3 | 1.22 -1.22 1.54 | 0.00 0.00 0.00 | -0.80 -0.80 | -0.86 -0.86", "O4 | -1.22 -1.22 -1.54 | -0.05 0.06 0.03 | 0.80 0.01 | -0.86 -1.38", "O5 | -1.70 -0.85 1.37 | -0.02 -0.01 0.06 | 0.01 -0.03 | -1.34 -1.35", "O6 | 1.70 -0.85 -1.37 | 0.03 0.00 0.00 | -0.01 -0.04 | -1.34 -1.35", "Sc1 | 0.49 -2.11 -2.44 | -0.14 0.08 0.07 | 0.00 0.00 | 2.14 2.15", "Sc2 | -2.50 -2.13 0.07 | 0.10 0.07 -0.10 | 0.00 0.00 | 2.15 2.15", "Sc3 | -2.58 0.32 -2.19 | 0.08 -0.08 0.02 | 0.01 0.00 | 2.12 2.11", "O7 | -1.17 -2.98 -3.46 | 0.00 -0.08 -0.08 | 0.09 0.00 | -1.39 -1.43", "O8 | -3.78 -3.08 1.40 | 0.01 0.01 -0.01 | 0.00 0.00 | -1.42 -1.42", "O9 | 1.54 -3.50 -3.62 | -0.02 0.01 0.01 | 0.00 0.00 | -1.42 -1.43", "Sc4 | 0.01 -4.18 -4.88 | -0.01 0.00 0.01 | 0.01 0.00 | 2.15 2.14"]}, "curves_in_HSE06": {"columns": "x | Q in u½Å | the cell's energy in eV above its own minimum, of v_Sc(+2) | of v_Sc(+1). Brackets mark a point that the curve leaves out, as one charge's electrons are changing their state there or before it, and a dash one that wasn't obtained.", "points": ["-1.69 | -3.45 | 2.609 | (3.843)", "-1.24 | -2.54 | 1.405 | (2.576)", "-0.82 | -1.67 | 0.602 | (1.717)", "-0.40 | -0.82 | 0.143 | (1.203)", "0.00 | 0.00 | 0.000 | 1.008", "0.25 | 0.51 | 0.055 | 0.584", "0.50 | 1.02 | 0.215 | 0.267", "0.75 | 1.53 | 0.468 | 0.069", "1.00 | 2.04 | 0.774 | 0.000", "1.36 | 2.78 | (1.072) | 0.153", "1.71 | 3.49 | – | 0.617", "2.05 | 4.18 | – | 1.419", "2.39 | 4.88 | – | 2.623"]}, "host_crystal": {"primitive_cell_Å": ["4.9169 4.9169 4.9169", "4.9169 -4.9169 -4.9169", "-4.9169 4.9169 -4.9169"], "supercell_matrix": [[1, 2, 1], [-2, -1, -1], [-1, 0, 1]], "nearest_image_Å": 13.9, "means_over_directions_in_r²SCAN": {"optical_permittivity": 4.26, "static_permittivity": 15.6, "mean_longitudinal_optical_phonon_meV": 87}, "masses_of_one_band_and_valley_in_HSE06": {"electron": {"density_of_states": 1.1, "harmonic_mean": 1.1}, "hole": {"density_of_states": 6.8, "harmonic_mean": 1.6}}}, "notes_on_the_results": {"notes_with_values_in_HSE06_unless_they_name_another_method": ["The search for starts, in HSE06 or r²SCAN, met a state a little under its own lowest v_Sc(+2), at this charge or another, in which the host had rearranged further or another defect had formed. That state wasn't taken as a start.", "In the search for starts v_Sc(+2) had another spin within 0.1 eV, so its spin is undecided.", "In r²SCAN the search's lowest v_Sc(+2) had a net spin of 3 μB, but that method's values here are at HSE06's spin.", "v_Sc(+2) has opposed moments, and may be a broken-symmetry stand-in for its true spin state.", "In the search for starts v_Sc(+1) had another spin within 0.1 eV, so its spin is undecided.", "In r²SCAN the search's lowest v_Sc(+1) had a net spin of 2 μB, but that method's values here are at HSE06's spin.", "v_Sc(+1) has opposed moments, and may be a broken-symmetry stand-in for its true spin state.", "In HSE06 and r²SCAN v_Sc(+1) changes its electronic state on the way to the conduction band, probably as its remaining hole hops to the carrier's atom. Its curve is extended from before that change."]}, "run_times": ["HSE06 relaxation and search for lower electronic states in our DFT code, 3 runs (159 atoms): 28 to 34 s each on one H100.", "HSE06 in our DFT code: both charges' relaxations, the points of both curves, and the searches for lower electronic states (159 atoms): 238 s on one H100.", "HSE06 relaxation of the perfect supercell, and band edges in the primitive cell, in our DFT code (160 atoms): 14 s on one H100.", "HSE06 electron–phonon couplings with the band edges in our DFT code (159 atoms): 197 s on one H100.", "DD-r²SCAN in our DFT code: both charges' relaxations, the points of both curves, and the searches for lower electronic states (159 atoms): 329 s on one H100.", "DD-r²SCAN relaxation of the perfect supercell, and band edges in the primitive cell, in our DFT code (160 atoms): 17 s on one H100.", "HISS in our DFT code: both charges' relaxations, the points of both curves, and the searches for lower electronic states (159 atoms): 286 s on one H100.", "HISS relaxation of the perfect supercell, and band edges in the primitive cell, in our DFT code (160 atoms): 27 s on one H100.", "r²SCAN in our DFT code: both charges' relaxations, the points of both curves, and the searches for lower electronic states (159 atoms): 936 s on 32 vCPUs (AMD EPYC).", "r²SCAN relaxation of the perfect supercell, and band edges in the primitive cell, in our DFT code (160 atoms): 42 s on 32 vCPUs (AMD EPYC)."]}